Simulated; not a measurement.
{"formula": "DyTi2Ga4", "space_group": "I4/mmm", "property": "electric field gradients and quadrupole couplings", "method": {"name": "r²SCAN", "program": "our DFT code", "known_error": "In our tests on 74 crystals, none a known magnet or with a U, 83 quadrupole couplings lay typically 10% from the measured ones, but small ones can be far off, and in four salts with nearly degenerate d orbitals Fe's Mössbauer splittings were mostly 1.6 to 3 times too large."}, "notes": ["The gradients are for atoms at rest. Vzz is the tensor's principal value of largest size. A coupling is the size of eQVzz/h, for the isotope's tabulated quadrupole moment Q (Stone, IAEA, INDC(NDS)-0833, 2021).", "The gradients are those of the magnetic state, whose order, uneven filling of the orbitals or slight distortion can give a site a gradient or an asymmetry that the structure's symmetry forbids. Where it makes a site's atoms differ, the largest is given. An NQR line leaves out the hyperfine field of that order, which would split it.", "In our tests on five metals of lanthanides with 4f in the core, each relaxed in both codes, our DFT code's and VASP's gradients at atoms other than the lanthanide and Pt differed by up to a quarter, and small ones and their asymmetries by more.", "Any hyperfine field from the 4f moments of Dy is left out.", "The remaining notes are on the crystal's structure and ground state.", "Dy is calculated as trivalent, with its 4f electrons held in the core, so their moment and levels are left out. Its PAW file is pslibrary's, regenerated with an added f projector that was set by agreement with VASP.", "r²SCAN can give a metal moments that are too large, or that the real one lacks, and can choose the wrong order."], "caution": "Some of these results are doubtful; see the notes after them.", "values": {"sites": {"Dy": {"Vzz_1e21_V_per_m2": null}, "Ti": {"Vzz_1e21_V_per_m2": -2.41, "asymmetry": 0.0, "isotope": "49Ti", "quadrupole_coupling_size_MHz": 14.4, "highest_NQR_line_MHz": 3.09}, "Ga": {"Vzz_1e21_V_per_m2": -6.46, "asymmetry": 0.39, "Vzz_axis": "at right angles to c", "isotope": "69Ga", "quadrupole_coupling_size_MHz": 26.7, "highest_NQR_line_MHz": 13.7}}}, "structure": {"cell": {"a": 6.671, "c": 5.54}, "sites": [["Dy", "2a", 0, 0, 0], ["Ti", "4d", 0, 0.5, 0.25], ["Ga", "8h", 0.3056, 0.3056, 0]], "relaxed_in": "r²SCAN", "starting_structure": "a calculated one from the Materials Project"}, "ground_state": {"method": "r²SCAN", "program": "our DFT code", "energy_above_hull_meV_per_atom": 20, "magnetic_order_without_4f_moments": "antiferromagnetic"}, "notes_on_the_results": {"notes": ["In 10²¹ V/m², Vzz comes out as +15.3 (asymmetry 0.00) at Dy. That isn't given as a value, since the 4f electrons are frozen as a round shell, which leaves out their own gradient.", "By Löwdin's projections, Ga's p orbital along the axis of Vzz holds 0.89 electrons, and the two across it 0.76 each on average. These counts move charge from anions to cations, so they compare only between sites with like neighbours, and to about 0.03 electron. In our tests an imbalance of under 0.2 electron followed the gradient poorly.", "At Ti, a coarser mesh of k-points may change the gradient by up to a quarter, or by 0.04 × 10²¹ V/m² where it is small."]}, "run_times": {"this_property": ["Our DFT code, r²SCAN single point with electric field gradients, 2 runs (14 atoms, spin-polarised): 41 s (360 k-points) and 76 s (768 k-points) on 16 vCPUs (AMD EPYC).", "Our DFT code, r²SCAN single point (14 atoms, 360 k-points, spin-polarised): 49 s on 16 vCPUs (AMD EPYC).", "Together these used 44 vCPU-minutes."]}}